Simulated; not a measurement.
{"formula": "K2Mn3Cl8", "space_group": "C2/m", "property": "refractive index and optical absorption", "method": {"name": "r²SCAN+U+rVV10 by independent particles, moved to HSE06's gap, without excitons, local fields, phonons or spin–orbit coupling", "program": "dft", "known_error": "We have no test on magnets, and in our tests on 54 other crystals with direct gaps over 1.2 eV, it missed the refractive index measured below the gap by 3% on average."}, "notes": ["In a magnet one shift for all transitions is crude, and those within an ion's own shell, which colour many such crystals, are missing.", "The onsets share the error of HSE06's gap. We have no test on such salts of divalent manganese, and in our tests on ten ionic halides without moments, to which it gave 4 to 6 eV, HSE06 was 1.1 to 2.6 eV narrower than the measured band gap.", "The remaining notes are on the crystal's structure and ground state.", "In our tests on five chlorides and bromides, the gap in r²SCAN with a U was up to 1.5 eV too narrow.", "r²SCAN+U+rVV10 can choose the wrong magnetic order, or give one to a crystal that really has none."], "values": {"refractive_index_at_long_wavelengths": 1.68, "electronic_permittivity": 2.83, "refractive_index_at_589_nm": 1.71, "refractive_index_at_589_nm_by_polarisation": {"at 9° from a": 1.7, "nearly perpendicular to the ab plane": 1.71, "along b": 1.71}, "birefringence_at_long_wavelengths": 0.012, "birefringence_at_589_nm": 0.014, "abbe_number": 43, "onset_of_direct_absorption_at_1_per_μm_eV": 5.57, "onset_above_band_gap_eV": 0.46, "onset_of_direct_absorption_at_10_per_μm_eV": 6.48, "direct_absorption_at_589_nm_per_μm": 0, "efficiency_of_an_ideal_solar_cell_0.5_μm_thick_by_direct_absorption_percent": 0.0}, "structure": {"cell": {"a": 14.82, "b": 7.557, "c": 6.522, "beta": 107.93}, "sites": [["K", "4i", 0.2637, 0, 0.8322], ["Mn", "2a", 0, 0, 0], ["Mn", "4h", 0, 0.2608, 0.5], ["Cl", "4i", 0.0992, 0, 0.401], ["Cl", "4i", 0.3918, 0, 0.5482], ["Cl", "8j", 0.0981, 0.2325, 0.8916]], "relaxed_in": "r²SCAN+U+rVV10 (U = 1.7 eV on Mn)", "starting_structure": "a calculated one from the Alexandria database"}, "ground_state": {"method": "r²SCAN+U+rVV10", "program": "dft", "energy_above_hull_meV_per_atom": 25, "magnetic_order": "antiferromagnetic"}, "notes_on_the_results": {"notes": ["Every transition is moved up by 0.82 eV, which makes the least direct gap 5.12 eV, as in HSE06. That is also its band gap.", "The transition across r²SCAN+U+rVV10's least direct gap is forbidden or nearly so: its Kane energy 2|p|²/m is under 0.01 eV. The first transition at that point whose mean Kane energy is 1 eV or more lies 2.07 eV higher.", "Direct absorption that is under 1 per μm, but can still matter in a thick piece, begins at the least direct gap of 5.12 eV.", "Some polarisation reaches 1 per μm at 5.31 eV, and at 6.04 eV all of them do, a spread of 0.72 eV. The first polarisation lies along b and the last at 30° from c, 86° apart. In between, the strongest absorption falls back to 1.1 per μm, at 5.51 eV.", "Up to 12 eV, the mean ε₂, smoothed by 0.1 eV, has peaks of 2.9 at 8.1 eV and 3.5 at 10.3 eV."]}, "run_times": {"this_property": ["HSE06 single point with band energies (26 atoms, 12 k-points, bands at 6 k-points, spin-polarised): 57 s on 32 vCPUs (Intel Xeon).", "r²SCAN+U+rVV10 single point with independent-particle optics (26 atoms, 96 k-points, 48-point k-mesh for the optics, 274 bands, k·p interpolation between the k-points, spin-polarised): 3.2 min on 16 vCPUs (Intel Xeon).", "r²SCAN+U+rVV10 single point with independent-particle optics (26 atoms, 96 k-points, 1 k-point for the optics, 92 empty bands, spin-polarised): 72 s on 16 vCPUs (AMD EPYC).", "Together these used 1.7 vCPU-hours."]}}